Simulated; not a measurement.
{"formula": "Sm2Zn(SO4)2(TeO3)2", "space_group": "P-1", "property": "Bader charges", "method": {"name": "r²SCAN, with Bader's analysis of the density", "program": "our DFT code", "known_error": "In our tests on ten compounds of lanthanides with 4f in the core, our DFT code's charge on the lanthanide was 0.03 to 0.08 e higher than VASP's, and no other element's differed by more."}, "notes": ["Sites are numbered by element in the order of the structure's list, and are given only where an element's atoms differ by 0.05 e or more.", "A Bader charge is not an oxidation state: in a salt it's usually smaller, and in an alloy it also counts how the atoms share the space.", "Our own script averages the atoms' charges, and gives any maximum of the density on a bond between two like atoms of a non-metal or metalloid to those atoms.", "The values leave out spin–orbit coupling.", "The remaining notes are on the crystal's structure and ground state.", "Sm is calculated as trivalent, with its 4f electrons held in the core, so their moment and levels are left out. Its PAW file is pslibrary's, regenerated with an added f projector that was set by agreement with VASP.", "Sm's empty 4f level may really lie below the conduction band, and narrow the gap.", "The gap in r²SCAN is usually too narrow, unless a real 4f level lies inside it.", "The ground state's values with spin–orbit coupling are our DFT code's without it, plus the changes that VASP finds in r²SCAN, since our DFT code can't add it with our PAW files that hold 4f electrons in the core."], "structure": {"cell": {"a": 5.314, "b": 7.912, "c": 8.184, "alpha": 64.3, "beta": 73.12, "gamma": 85.99}, "sites": [["Sm", "2i", 0.0834, 0.2507, 0.5168], ["Zn", "1a", 0, 0, 0], ["Te", "2i", 0.4815, 0.7312, 0.1573], ["S", "2i", 0.2312, 0.7521, 0.7529], ["O", "2i", 0.0964, 0.5918, 0.7591], ["O", "2i", 0.1256, 0.774, 0.929], ["O", "2i", 0.1786, 0.9205, 0.5893], ["O", "2i", 0.2497, 0.9241, 0.1628], ["O", "2i", 0.2542, 0.5647, 0.3911], ["O", "2i", 0.2813, 0.1908, 0.7543], ["O", "2i", 0.4835, 0.2707, 0.281]], "relaxed_in": "r²SCAN", "starting_structure": "a calculated one from the Materials Project"}, "values": {"mean_charges_e": {"Sm": 2.33, "Zn": 1.42, "Te": 2.41, "S": 4.09, "O": -1.36}, "charges_of_unlike_sites_e": {"O1": -1.42, "O2": -1.42, "O3": -1.44, "O4": -1.26, "O5": -1.28, "O6": -1.27, "O7": -1.44}, "mean_basin_volumes_Å3": {"Sm": 15.1, "Zn": 8.5, "Te": 19.4, "S": 3.5, "O": 15.1}}, "ground_state": {"method": "r²SCAN", "program": "our DFT code", "energy_above_hull_meV_per_atom": 0, "magnetic_order_without_4f_moments": "none"}, "run_times": {"this_property": ["Our DFT code, r²SCAN single point with Bader charges (21 atoms, 140 k-points): 26 s on 16 vCPUs (AMD EPYC)."]}}